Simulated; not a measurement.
{"formula": "Cu2TiSe3", "space_group": "C2/m", "property": "point defect", "of": {"defect": "Mg on Cu's site", "site": ["Cu", "4i", 0.0418, 0, 0.1635]}, "method": {"name": "r²SCAN supercell at one k-point, searched from several starting structures in PBEsol, corrected for its size, and set against HSE06's band edges", "program": "VASP 6.6.1, with our DFT code for the band edges and the permittivity, and pydefect 0.10.1 for the correction"}, "notes": ["Only the nearest neighbours are listed, so longer bonds may be left out.", "The remaining notes are on the crystal's structure and ground state.", "r²SCAN puts Cu's and Ag's filled d levels too high, so such a compound's gap is typically 0.6 to 1.1 eV too narrow, and can close."], "caution": "Some of these results are doubtful; see the notes after them.", "structure": {"cell": {"a": 18.724, "b": 3.758, "c": 6.691, "beta": 95.09}, "sites": [["Cu", "4i", 0.0418, 0, 0.1635], ["Cu", "4i", 0.2898, 0, 0.5626], ["Ti", "4i", 0.3532, 0, 0.9427], ["Se", "4i", 0.0901, 0, 0.8431], ["Se", "4i", 0.2448, 0, 0.2107], ["Se", "4i", 0.4172, 0, 0.6409]], "relaxed_in": "r²SCAN", "starting_structure": "a calculated one, made by putting other elements into a structure from the Materials Project or the Crystallography Open Database and relaxing it with the learned potential PET-OMat"}, "values": {"host_band_gap_eV": 0.84, "stable_charges": [1, 0], "further_charges_may_be_stable": true, "transition_levels": [{"charges": "+1/0", "above_valence_band_eV": 0.74, "below_conduction_band_eV": 0.1, "kind": "shallow donor"}], "formation_energy_with_fermi_level_at_valence_band_top_eV": {"+1": 0.51, "0": 1.25}, "formation_energy_with_fermi_level_in_mid_gap_eV": 0.93, "growth_for_these_energies": {"favours_the_defect": "most", "chemical_potentials_from_elements_at_0_K_eV": {"Mg": -2.26, "Cu": 0.0}, "in_equilibrium_with": ["elemental Cu", "solid TiSe₂ from the Materials Project", "solid MgSe from the Materials Project"]}}, "ground_state": {"method": "r²SCAN", "program": "our DFT code", "energy_above_hull_meV_per_atom": 0, "magnetic_order": "none"}, "notes_on_the_results": {"notes": ["Charges from +1 to −1 were calculated, in a supercell of 48 atoms whose images lie 10.1 Å apart. There, at one mean-value k-point, away from Γ, VASP relaxed eleven defect structures with PBEsol, and then, with r²SCAN, the best at each charge that the defect held. A relaxation stops, often at its first step in the second functional, once it is predicted to gain under 4 meV more in the first or 8 meV in the second, and that gain is counted. One that runs out of steps may have up to 50 meV left. The size correction (after Kumagai and Oba) uses a static permittivity of 12 to 31 by axis, from our DFT code's perturbation theory with r²SCAN. That functional gives this crystal a direct gap of only 0.47 eV, so the permittivity is a rough one, from a coarse k-mesh that avoids the points of high symmetry. Of two sites it is on the one that is lowest at a charge of +1, by 0.10 eV in PBEsol. Its other charges were started only there, and on another site its levels may differ.", "Aligned by the mean electrostatic potential, HSE06's valence-band top lies 0.35 eV below r²SCAN's, and its conduction-band bottom 0.16 eV above r²SCAN's, whose gap is 0.33 eV with the supercell's settings. Unless it is said below, a deep level stays put while those edges move, so its depth changes by that edge's shift.", "The level (+1/0) is shallow: no deeper state of its electron was found by a search that began in PBEsol, and a hydrogen-like model with a calculated band mass of 2.3 free-electron masses binds it by roughly 0.099 eV.", "At a charge of +1, it has 4 Se at 2.46 to 2.65 Å and 1 Cu at 2.82 Å, where Cu had 4 Se at 2.38 to 2.47 Å, 1 Cu at 2.58 Å and 2 Ti at 2.85 Å (of which 2 Ti are now 3.25 to 3.27 Å away), and lies 0.5 Å off the site.", "At a charge of −1 the extra electrons spread widely from each of the search's usual starting structures that settled in PBEsol, whose conduction band lies too low. So four distorted starting structures were relaxed again at a k-point where that band lies 0.19 eV higher. None gave a settled structure with those electrons localised in the gap. A DX centre isn't ruled out."], "on_the_method": {"known_error": "Twenty donors' levels were 0.15 eV from measured ones on average, but the seven deeper than 0.1 eV were 0.4 off and the worst 1.4; formation energies were 0.5 eV off for Schottky and Frenkel pairs, nearly all in halides, and a like calculation of neutral oxygen vacancies was 0.8 eV off."}}, "run_times": {"this_property": ["Our DFT code, r²SCAN single point (12 atoms, 36 k-points): 9 s on 4 vCPUs (Intel Xeon).", "Our DFT code, HSE06 single point with band energies (12 atoms, 80 k-points, bands at 4 k-points): 4.3 min on 16 vCPUs (AMD EPYC).", "Our DFT code, HSE06 single point (12 atoms, 80 k-points): 3.1 min on 16 vCPUs (AMD EPYC).", "Our DFT code, r²SCAN single point with band energies (12 atoms, 135 k-points, bands at 4 k-points): 23 s on 4 vCPUs (Intel Xeon).", "Our DFT code, r²SCAN DFPT permittivity and Born charges with their ground state (12 atoms, 36 k-points): 3.6 min on 16 vCPUs (AMD EPYC).", "Our DFT code, r²SCAN DFPT Γ-point phonons with their ground state (12 atoms, 36 k-points): 16 min on 16 vCPUs (AMD EPYC).", "pydefect, finite-size charge corrections, 10 runs: 2 to 3 s each on 4 vCPUs (AMD EPYC), summing to 24 s.", "Its runs, timed or not, include those on the perfect crystal, and any on an element, but not those behind its hull of competing phases."]}}